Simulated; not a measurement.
{"formula": "Ca2GeS4", "space_group": "Pnma", "property": "phonon spectrum", "method": {"name": "harmonic phonons by finite displacements in r²SCAN+rVV10", "program": "The DFT code for the forces and phonopy 4.13 for the interpolation, with our own scripts for the force constants and sums", "known_error": "In our tests of r²SCAN on insulators without moments, the highest optical frequency at Γ, without any longitudinal shift, was typically 1.3% from the measured one (91 crystals) and the entropy at 298 K 1.2% (62), with nine in ten within about 6 and 4%, but one soft polar mode was 30% too low."}, "notes": ["The force constants are from frozen waves at 8 distinct wavevectors, on a superlattice that is at least 12 Å across.", "The LO–TO splitting is from Born charges and ε∞ found by perturbation theory with r²SCAN.", "The optical frequencies at Γ are without the shift of the longitudinal modes.", "The sums over the modes are given whether or not the crystal survives to each temperature, and leave out anharmonicity and thermal expansion.", "An instability between the calculated wavevectors could be missed, as could a weak one to a uniform strain.", "The Debye temperature is that of a Debye spectrum with the same mean frequency, and can lie far from the usual one, which rests on the sound waves.", "The dispersion's lines are in the reciprocal axes of the conventional cell, and run from Γ up to the wave that doubles the primitive cell. A point with * is interpolated, which is least sure for the lowest branches, and can make a real mode imaginary. At ζ = 0 the longitudinal modes have their shift for that direction.", "Wavevectors q are in the reciprocal axes of the conventional cell.", "The remaining notes are on the crystal's structure and ground state.", "The gap in r²SCAN+rVV10 is typically 20 to 30% too narrow, by our tests."], "caution": "The crystal's structure or ground state is in some doubt; see the notes after the results.", "values": {"has_imaginary_modes": false, "highest_frequency_cm-1": 439, "optical_frequencies_at_gamma_cm-1": [43, 63, 63, 64, 68, 78, 86, 87, 90, 97, 99, 103, 105, 106, 113, 123, 125, 126, 131, 133, 137, 144, 145, 147, 162, 164, 168, 174, 177, 182, 183, 187, 188, 192, 200, 204, 205, 210, 212, 214, 214, 218, 221, 222, 227, 229, 232, 233, 236, 242, 244, 245, 249, 250, 256, 258, 259, 262, 264, 264, 264, 277, 279, 287, 288, 368, 369, 369, 371, 372, 372, 374, 375, 378, 380, 385, 405, 408, 408, 412, 412], "highest_longitudinal_frequency_at_gamma_cm-1": 439, "frequencies_at_zone_boundary_cm-1": {"q = (1/2, 0, 0)": [29, 29, 35, 35, 55, 55, 62, 62, 83, 83, 84, 84, 103, 103, 104, 104, 117, 117, 117, 117, 124, 124, 138, 138, 145, 145, 153, 153, 160, 160, 177, 177, 185, 185, 198, 198, 199, 199, 204, 204, 204, 204, 214, 214, 220, 220, 225, 225, 232, 232, 238, 238, 244, 244, 246, 246, 254, 254, 260, 260, 264, 264, 273, 273, 281, 281, 289, 289, 369, 369, 371, 371, 373, 373, 374, 374, 379, 379, 406, 406, 409, 409, 415, 415], "q = (0, 0, 1/2)": [43, 43, 59, 59, 67, 67, 72, 72, 76, 76, 78, 78, 98, 98, 99, 99, 117, 117, 120, 120, 140, 140, 143, 143, 147, 147, 159, 159, 164, 164, 170, 170, 173, 173, 177, 177, 193, 193, 206, 206, 206, 206, 213, 213, 213, 213, 229, 229, 233, 233, 238, 238, 241, 241, 246, 246, 250, 250, 260, 260, 264, 264, 265, 265, 277, 277, 303, 303, 372, 372, 373, 373, 374, 374, 376, 376, 378, 378, 387, 387, 414, 414, 430, 430], "q = (1/2, 0, 1/2)": [44, 44, 56, 56, 58, 58, 79, 79, 82, 82, 83, 83, 90, 90, 102, 102, 118, 118, 129, 129, 132, 132, 132, 132, 145, 145, 163, 163, 167, 167, 168, 168, 174, 174, 180, 180, 193, 193, 204, 204, 208, 208, 216, 216, 219, 219, 221, 221, 224, 224, 243, 243, 243, 243, 247, 247, 249, 249, 258, 258, 264, 264, 265, 265, 282, 282, 301, 301, 372, 372, 374, 374, 374, 374, 376, 376, 379, 379, 385, 385, 415, 415, 429, 429], "q = (0, 1/2, 0)": [49, 49, 57, 57, 63, 63, 70, 70, 75, 75, 89, 89, 100, 100, 107, 107, 116, 116, 118, 118, 135, 135, 143, 143, 151, 151, 153, 153, 171, 171, 178, 178, 178, 178, 181, 181, 193, 193, 195, 195, 211, 211, 212, 212, 213, 213, 216, 216, 232, 232, 235, 235, 241, 241, 244, 244, 253, 253, 261, 261, 266, 266, 274, 274, 285, 285, 292, 292, 370, 370, 371, 371, 373, 373, 375, 375, 399, 399, 399, 399, 408, 408, 408, 408], "q = (1/2, 1/2, 0)": [49, 49, 49, 49, 65, 65, 65, 65, 87, 87, 87, 87, 101, 101, 101, 101, 118, 118, 118, 118, 139, 139, 139, 139, 159, 159, 159, 159, 163, 163, 163, 163, 185, 185, 185, 185, 194, 194, 194, 194, 211, 211, 211, 211, 215, 215, 215, 215, 234, 234, 234, 234, 243, 243, 243, 243, 255, 255, 255, 255, 270, 270, 270, 270, 289, 289, 289, 289, 370, 370, 370, 370, 374, 374, 374, 374, 399, 399, 399, 399, 408, 408, 408, 408], "q = (1/2, 1/2, 1/2)": [57, 57, 57, 57, 80, 80, 80, 80, 88, 88, 88, 88, 101, 101, 101, 101, 111, 111, 111, 111, 123, 123, 123, 123, 162, 162, 162, 162, 174, 174, 174, 174, 179, 179, 179, 179, 193, 193, 193, 193, 213, 213, 213, 213, 219, 219, 219, 219, 234, 234, 234, 234, 241, 241, 241, 241, 255, 255, 255, 255, 270, 270, 270, 270, 284, 284, 284, 284, 374, 374, 374, 374, 379, 379, 379, 379, 383, 383, 383, 383, 419, 419, 419, 419], "q = (0, 1/2, 1/2)": [62, 62, 65, 65, 74, 74, 79, 79, 83, 83, 89, 89, 99, 99, 101, 101, 104, 104, 117, 117, 123, 123, 129, 129, 148, 148, 170, 170, 174, 174, 174, 174, 178, 178, 182, 182, 187, 187, 196, 196, 209, 209, 213, 213, 217, 217, 224, 224, 232, 232, 238, 238, 240, 240, 241, 241, 254, 254, 254, 254, 269, 269, 269, 269, 279, 279, 289, 289, 373, 373, 374, 374, 376, 376, 382, 382, 383, 383, 384, 384, 416, 416, 421, 421]}, "dispersion_cm-1": {"(ζ, 0, 0)": {"ζ = 0": [0, 0, 0, 43, 63, 64, 64, 68, 78, 86, 87, 90, 97, 99, 103, 105, 106, 113, 124, 125, 126, 131, 133, 137, 144, 145, 147, 162, 164, 168, 174, 177, 182, 183, 187, 188, 192, 200, 204, 209, 210, 212, 214, 215, 221, 222, 227, 227, 229, 232, 234, 236, 242, 244, 245, 250, 256, 258, 258, 262, 264, 264, 264, 277, 279, 285, 287, 291, 368, 369, 369, 372, 372, 372, 374, 375, 378, 380, 405, 407, 408, 412, 412, 417], "ζ = 1/4*": [15, 18, 28, 40, 53, 59, 66, 73, 76, 84, 87, 91, 92, 101, 104, 107, 112, 114, 122, 122, 124, 128, 132, 138, 146, 147, 150, 155, 161, 164, 175, 180, 180, 190, 191, 192, 193, 197, 205, 206, 207, 211, 213, 218, 218, 221, 222, 228, 230, 233, 235, 239, 240, 245, 245, 248, 254, 256, 259, 261, 264, 264, 268, 276, 279, 284, 287, 290, 368, 369, 370, 372, 372, 373, 373, 375, 378, 380, 406, 406, 409, 411, 414, 417], "ζ = 1/2": [29, 29, 35, 35, 55, 55, 62, 62, 83, 83, 84, 84, 103, 103, 104, 104, 117, 117, 117, 117, 124, 124, 138, 138, 145, 145, 153, 153, 160, 160, 177, 177, 185, 185, 198, 198, 199, 199, 204, 204, 204, 204, 214, 214, 220, 220, 225, 225, 232, 232, 238, 238, 244, 244, 246, 246, 254, 254, 260, 260, 264, 264, 273, 273, 281, 281, 289, 289, 369, 369, 371, 371, 373, 373, 374, 374, 379, 379, 406, 406, 409, 409, 415, 415]}, "(0, ζ, 0)": {"ζ = 0": [0, 0, 0, 43, 63, 63, 64, 69, 78, 86, 87, 90, 98, 99, 103, 105, 106, 115, 123, 125, 126, 131, 133, 137, 144, 145, 147, 162, 164, 168, 174, 177, 182, 183, 187, 188, 192, 200, 204, 205, 211, 212, 214, 215, 218, 221, 224, 227, 229, 232, 233, 236, 242, 244, 249, 250, 254, 256, 258, 259, 262, 264, 264, 277, 279, 287, 288, 295, 368, 369, 371, 372, 372, 374, 375, 378, 380, 385, 405, 408, 408, 410, 412, 412], "ζ = 1/4*": [26, 30, 50, 53, 61, 64, 64, 67, 79, 84, 85, 92, 100, 100, 103, 108, 114, 115, 116, 119, 126, 127, 139, 144, 147, 147, 151, 165, 167, 170, 177, 180, 180, 180, 183, 185, 185, 197, 197, 204, 210, 211, 211, 215, 217, 221, 222, 222, 230, 230, 233, 234, 240, 241, 249, 249, 254, 256, 256, 256, 263, 267, 272, 277, 281, 286, 289, 294, 369, 370, 370, 371, 372, 374, 375, 376, 387, 390, 405, 406, 408, 408, 409, 411], "ζ = 1/2": [49, 49, 57, 57, 63, 63, 70, 70, 75, 75, 89, 89, 100, 100, 107, 107, 116, 116, 118, 118, 135, 135, 143, 143, 151, 151, 153, 153, 171, 171, 178, 178, 178, 178, 181, 181, 193, 193, 195, 195, 211, 211, 212, 212, 213, 213, 216, 216, 232, 232, 235, 235, 241, 241, 244, 244, 253, 253, 261, 261, 266, 266, 274, 274, 285, 285, 292, 292, 370, 370, 371, 371, 373, 373, 375, 375, 399, 399, 399, 399, 408, 408, 408, 408]}, "(0, 0, ζ)": {"ζ = 0": [0, 0, 0, 43, 63, 63, 64, 68, 78, 87, 87, 90, 97, 99, 103, 105, 106, 113, 123, 125, 126, 131, 133, 137, 144, 145, 147, 162, 164, 168, 174, 177, 182, 183, 187, 188, 192, 204, 205, 206, 210, 214, 215, 218, 221, 222, 223, 227, 229, 232, 233, 236, 244, 244, 245, 249, 250, 256, 258, 259, 264, 264, 264, 267, 277, 279, 288, 317, 368, 369, 369, 371, 372, 372, 375, 376, 378, 380, 385, 408, 408, 411, 412, 439], "ζ = 1/4*": [39, 39, 40, 59, 60, 65, 69, 71, 76, 78, 79, 85, 93, 104, 104, 105, 110, 111, 115, 119, 133, 134, 137, 143, 144, 152, 152, 158, 159, 167, 172, 173, 175, 180, 189, 192, 194, 196, 199, 202, 204, 208, 216, 219, 221, 223, 224, 228, 229, 235, 237, 242, 242, 243, 244, 247, 248, 251, 254, 260, 261, 264, 264, 266, 277, 283, 293, 313, 369, 370, 371, 372, 374, 375, 376, 376, 377, 379, 384, 399, 410, 414, 421, 436], "ζ = 1/2": [43, 43, 59, 59, 67, 67, 72, 72, 76, 76, 78, 78, 98, 98, 99, 99, 117, 117, 120, 120, 140, 140, 143, 143, 147, 147, 159, 159, 164, 164, 170, 170, 173, 173, 177, 177, 193, 193, 206, 206, 206, 206, 213, 213, 213, 213, 229, 229, 233, 233, 238, 238, 241, 241, 246, 246, 250, 250, 260, 260, 264, 264, 265, 265, 277, 277, 303, 303, 372, 372, 373, 373, 374, 374, 376, 376, 378, 378, 387, 387, 414, 414, 430, 430]}}, "density_of_states": {"bin_width_cm-1": 25, "percent_of_modes": [0, 2, 8, 7, 8, 6, 8, 8, 10, 10, 9, 4, 0, 0, 7, 7, 5, 1]}, "mean_frequency_cm-1": 215, "mean_frequency_by_element_cm-1": {"Ca": 179, "Ge": 212, "S": 235}, "debye_temperature_of_the_mean_frequency_K": 413, "widest_gap_cm-1": 51, "branch_groups": [{"branches": 68, "range_cm-1": [0, 317], "kinetic_energy_percent": {"S": 53, "Ca": 35, "Ge": 12}}, {"branches": 16, "range_cm-1": [368, 439], "kinetic_energy_percent": {"S": 75, "Ge": 23}}], "zero_point_energy_meV_per_atom": 40.1, "vibrational_free_energy_meV_per_atom": {"50 K": 40, "100 K": 37, "200 K": 21, "298 K": -4, "600 K": -123, "1000 K": -339}, "vibrational_entropy_J_per_K_mol_atoms": {"50 K": 2.7, "100 K": 8.8, "200 K": 20.4, "298 K": 28.9, "600 K": 45.4, "1000 K": 57.9}, "isochoric_heat_capacity_J_per_K_mol_atoms": {"50 K": 5.4, "100 K": 12.8, "200 K": 20.0, "298 K": 22.5, "600 K": 24.3, "1000 K": 24.7}, "isochoric_specific_heat_at_298_K_J_per_g_K": 0.559, "mean_on_site_force_constant_N_per_m": {"Ca": 88, "Ge": 268, "S": 126}, "rms_displacement_along_one_axis_at_298_K_Å": {"Ca": 0.117, "Ge": 0.098, "S": 0.113}, "rms_displacement_along_one_axis_at_0_K_Å": {"Ca": 0.055, "Ge": 0.042, "S": 0.056}, "rms_displacement_by_axis_at_298_K_Å": {"Ca": {"a": 0.125, "b": 0.114, "c": 0.112}, "Ge": {"a": 0.105, "b": 0.103, "c": 0.086}, "S": {"a": 0.118, "b": 0.116, "c": 0.104}}}, "structure": {"cell": {"a": 13.603, "b": 8.171, "c": 6.305}, "sites": [["Ca", "4a", 0, 0, 0], ["Ca", "4c", 0.2268, 0.25, 0.4825], ["Ge", "4c", 0.4069, 0.25, 0.9074], ["S", "4c", 0.0582, 0.25, 0.7296], ["S", "4c", 0.4076, 0.25, 0.2554], ["S", "8d", 0.169, 0.5368, 0.2601]], "relaxed_in": "r²SCAN+rVV10", "starting_structure": "a calculated one from the Materials Project"}, "ground_state": {"method": "r²SCAN+rVV10", "program": "dft", "energy_above_hull_meV_per_atom": 0, "magnetic_order": "none"}, "notes_on_the_results": {"notes": ["The zone's boundary is listed only where a wave doubles the cell. The softest mode there has 46% of its kinetic energy on S, 29% on Ca and 25% on Ge, and moves the atoms mostly along b.", "The remaining notes are on the crystal's structure and ground state.", "Learned potentials relaxed some other structures of this formula and put them higher, and DFT didn't calculate them, so one may still be lower."]}, "run_times": {"this_property": ["r²SCAN+rVV10 single point, 115 runs: from 16 s (28 atoms, 32 k-points) to 53 s (56 atoms, 16 k-points) on 16 vCPUs, summing to 67 min.", "r²SCAN DFPT permittivity and Born charges with their ground state (28 atoms, 24 k-points, further k-points of its own for the field's response): 41 s on 16 vCPUs (AMD EPYC).", "phonopy, phonon spectrum and thermal properties from given force constants (28 atoms): 4 s on 4 vCPUs (AMD EPYC).", "phonopy, phonon density of states from given force constants (28 atoms): 2 s on 4 vCPUs (AMD EPYC).", "phonopy, phonon dispersion from given force constants (28 atoms): 2 s on 4 vCPUs (AMD EPYC).", "Together these used 18 vCPU-hours."]}}